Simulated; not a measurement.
{"material": "amorphous SiO₂/largely crystalline HfO₂ with an oxide layer of 50% La and 50% Zr", "family": "dipole layers between amorphous silica and largely crystalline hafnia", "design": {"dopant": "Zr", "codopant": "La", "share": 50}, "added_cations_1e14_per_cm2": {"La": 3.63, "Zr": 3.63}, "method": "Learned potentials made this structure. NEP89 quenched the two films, and PET-MAD relaxed them, and then, with every mass set to 25 u, melted the middle of the stack at 5000 K, held it at 3200 K for 4.5 ps, cooled it to 1400 K in 9 ps and then to 100 K, and relaxed it. r²SCAN at 500 eV (PAW, Γ point, dipole correction) then relaxed it for up to 12 steps, towards 0.12 eV/Å. Atoms tagged 0 stayed where the potentials put them, and those tagged 2 moved as one body. The undoped stacks' and crystalline oxides' values were calculated beforehand in the DFT code, with the same PAW files. A threshold shift is the vacuum step of a blank, which is the same stack with a layer of HfO₂, less this stack's.", "check_against_measurements": "This method missed its check: for six elements, differences between mean shifts were 0.32 V off, where 0.25 was allowed and predicting no change gives 0.44. That supports a large change's direction, and not its size. The other quantities are unchecked. No measured shift was compared for Zr.", "limits": "There is no silicon channel, gate metal or fixed charge, and the layer was put at the interface by hand. The potentials have no explicit long-range electrostatics. PET-MAD's energies favour large dipoles more than r²SCAN's do, so it probably exaggerates differences between layers. The slab's free faces can set its gap. The melt's height is fixed by an assumed volume for each oxide, which the added thickness mostly repeats.", "note": "This is one small glass. Its step scatters from glass to glass by 0.6 to 1.2 V, depending on the layer, so only the mean of many is a prediction. A state's shares are as the DFT code divides it among the atoms, and another division would give other shares.", "zero_of_the_shifts": "The blank only adds HfO₂ to HfO₂, which should shift nothing, yet its vacuum step lies 0.26 ± 0.05 V from that of the stack with no layer, for an unknown cause. So the zero of these shifts is unsure by about that much, and those from the blank were mostly more negative than the measured ones.", "threshold_shift_of_all_cells_V": {"mean": -0.437, "standard_error": 0.067, "cells": 128, "mean_from_the_stack_with_no_layer": -0.173}, "r2SCAN": {"vacuum_step_hafnia_less_silica_eV": -0.292, "slab_gap_eV": 4.104, "highest_filled_state_shares": {"O": 0.95, "Si": 0.0, "Hf": 0.04, "La": 0.0, "Zr": 0.0}, "lowest_empty_state_shares": {"O": 0.37, "Si": 0.08, "Hf": 0.06, "La": 0.46, "Zr": 0.03}, "threshold_shift_V": -1.131, "largest_force_left_eV_per_angstrom": 0.097, "dopants": {"La": {"effective_coordination_number": 5.32, "oxygen_bond_angstrom": 2.419, "share_of_its_oxygens_on_Si": 0.59, "share_of_its_oxygens_on_Hf": 0.5}, "Zr": {"effective_coordination_number": 4.93, "oxygen_bond_angstrom": 2.062, "share_of_its_oxygens_on_Si": 0.44, "share_of_its_oxygens_on_Hf": 0.5}}, "Si_O_Si_bridges": 40, "oxygens_on_one_Si": 16, "O_O_bonds": 0}, "structure_from_the_learned_potentials": {"cell_angstrom": [10.5, 10.5, 29.0], "elements": "O O Si O O O O O O Si Si O Si Si Si O O O Si O O O Si O O O Si Si O O Si O O O Si O Si O O Si O O O O O Si O Si O Si Si O O Si Si Si O O O O O Si O O O O Si Si O O O O Hf Hf O Hf O O Hf O Hf O O Hf Hf O Hf O Hf O O O O O O Hf O O O O O Hf O Hf O O Hf Hf O O Hf O O O O O O O O O Hf O O O O Hf O O Hf Hf Hf O O Hf O Hf Hf O O O O O Hf O O O La O O O O O Zr O Zr La O O La O Zr Zr O O La O", "tags": "1000010001111101010001000001111010010001110111011001110010010001001010101112121211112221212222111111221111212121222121221211221211112222222211221111111111111111111111", "positions_angstrom": [[5.651, 4.567, 10.02], [2.27, 1.735, 8.203], [4.449, 5.534, 6.006], [8.019, 7.15, 5.013], [8.524, 3.012, 6.238], [0.579, 4.343, 10.185], [5.318, 6.712, 5.265], [0.569, 9.319, 8.453], [6.514, 10.289, 7.503], [2.866, 0.755, 9.399], [1.558, 6.441, 12.281], [5.766, 8.935, 9.652], [8.283, 4.092, 15.927], [0.34, 1.173, 11.325], [6.81, 8.898, 8.321], [6.952, 4.363, 16.826], [5.598, 1.404, 5.64], [8.326, 9.009, 8.94], [6.651, 0.181, 5.905], [6.735, 7.722, 7.211], [9.37, 0.597, 7.657], [4.332, 0.836, 10.132], [8.494, 4.187, 7.35], [1.124, 5.967, 8.129], [9.398, 8.479, 6.704], [2.342, 7.92, 6.982], [1.857, 1.486, 6.616], [9.663, 3.597, 9.985], [1.714, 0.768, 10.528], [1.598, 4.838, 12.519], [6.854, 4.515, 11.272], [7.057, 4.287, 8.051], [6.475, 5.933, 12.02], [2.818, 5.676, 5.912], [5.484, 4.293, 8.395], [8.299, 2.554, 15.333], [4.62, 2.615, 6.138], [8.17, 0.663, 5.468], [8.886, 5.684, 6.934], [5.312, 10.187, 10.81], [0.576, 7.268, 13.258], [0.754, 2.204, 12.492], [1.88, 10.378, 6.384], [3.095, 6.888, 12.62], [9.766, 2.051, 10.463], [1.52, 5.556, 9.656], [4.791, 5.529, 7.601], [1.47, 3.414, 13.273], [6.533, 0.266, 11.605], [1.972, 9.331, 7.617], [1.638, 6.504, 6.662], [8.376, 4.39, 10.624], [0.636, 3.749, 14.573], [4.024, 9.613, 13.553], [9.27, 1.555, 6.334], [6.573, 7.714, 5.591], [1.176, 6.782, 10.726], [0.367, 1.914, 6.057], [4.869, 4.063, 5.406], [6.607, 3.277, 12.222], [4.868, 2.918, 7.74], [9.285, 6.987, 6.052], [3.149, 9.836, 8.609], [4.45, 0.69, 13.794], [9.59, 3.572, 8.378], [6.321, 9.27, 5.119], [3.752, 1.932, 14.677], [9.541, 9.507, 7.96], [2.905, 1.405, 15.953], [3.066, 2.214, 5.818], [3.093, 5.346, 9.828], [0.346, 6.641, 5.66], [3.287, 1.702, 18.461], [8.375, 1.719, 19.798], [10.128, 0.553, 20.288], [3.164, 0.695, 22.45], [5.156, 5.748, 14.952], [8.414, 9.787, 21.971], [6.308, 6.96, 18.402], [6.662, 7.382, 23.984], [5.747, 9.302, 16.509], [7.101, 10.466, 15.615], [8.227, 6.374, 18.492], [3.094, 6.988, 18.687], [10.163, 5.943, 22.461], [3.16, 4.568, 23.935], [8.417, 3.278, 23.557], [6.669, 0.59, 20.357], [4.915, 8.53, 23.555], [3.303, 3.087, 20.094], [1.415, 7.059, 22.169], [4.912, 1.813, 22.164], [4.914, 7.061, 22.166], [3.162, 9.819, 23.918], [6.981, 3.316, 19.873], [8.445, 4.873, 19.866], [3.099, 5.663, 20.287], [6.598, 8.96, 18.412], [2.555, 9.454, 14.216], [10.262, 5.729, 20.327], [10.162, 7.381, 23.984], [3.164, 5.942, 22.461], [1.513, 8.156, 19.314], [1.422, 4.334, 19.818], [2.901, 4.522, 16.114], [9.709, 3.293, 19.708], [6.663, 5.945, 22.458], [1.296, 10.043, 19.799], [10.168, 2.128, 23.977], [10.111, 9.989, 14.781], [8.414, 8.532, 23.556], [1.518, 5.601, 18.204], [8.419, 4.537, 21.978], [1.418, 1.812, 22.159], [1.409, 9.784, 21.971], [4.705, 0.108, 17.922], [6.666, 9.824, 23.927], [6.508, 5.817, 20.263], [4.919, 9.785, 21.972], [10.168, 4.571, 23.935], [5.212, 9.844, 19.73], [3.164, 2.125, 23.984], [6.82, 7.518, 16.307], [1.603, 2.867, 18.346], [4.909, 4.535, 21.978], [4.913, 3.278, 23.559], [8.154, 5.227, 14.728], [6.664, 4.571, 23.929], [5.029, 4.143, 19.815], [4.936, 4.266, 16.389], [8.932, 0.685, 16.344], [4.796, 5.52, 18.23], [8.412, 7.062, 22.167], [10.166, 0.693, 22.451], [6.664, 2.131, 23.98], [1.414, 8.528, 23.555], [6.664, 0.696, 22.452], [3.166, 7.379, 23.987], [10.163, 9.822, 23.926], [8.415, 1.812, 22.164], [0.268, 1.583, 16.286], [3.219, 0.355, 20.204], [1.416, 3.277, 23.557], [1.414, 4.533, 21.976], [10.128, 10.328, 11.864], [4.227, 7.786, 17.091], [4.54, 6.758, 10.837], [10.012, 9.663, 17.329], [4.344, 9.312, 11.914], [8.15, 1.319, 17.975], [1.922, 0.15, 18.018], [4.644, 7.91, 19.654], [9.832, 8.868, 13.221], [2.956, 2.846, 13.617], [1.321, 10.162, 16.096], [3.067, 6.942, 15.102], [5.015, 8.683, 14.486], [9.657, 4.437, 16.789], [6.844, 1.56, 13.545], [5.12, 2.692, 15.103], [6.902, 6.676, 14.387], [0.982, 3.554, 16.501], [4.772, 2.971, 18.028], [1.511, 8.112, 16.413], [10.234, 7.356, 17.758], [8.069, 8.11, 13.498]]}, "structure_after_r2SCAN": {"cell_angstrom": [10.5, 10.5, 29.0], "elements": "O O Si O O O O O O Si Si O Si Si Si O O O Si O O O Si O O O Si Si O O Si O O O Si O Si O O Si O O O O O Si O Si O Si Si O O Si Si Si O O O O O Si O O O O Si Si O O O O Hf Hf O Hf O O Hf O Hf O O Hf Hf O Hf O Hf O O O O O O Hf O O O O O Hf O Hf O O Hf Hf O O Hf O O O O O O O O O Hf O O O O Hf O O Hf Hf Hf O O Hf O Hf Hf O O O O O Hf O O O La O O O O O Zr O Zr La O O La O Zr Zr O O La O", "tags": "1000010001111101010001000001111010010001110111011001110010010001001010101112121211112221212222111111221111212121222121221211221211112222222211221111111111111111111111", "positions_angstrom": [[5.69, 4.539, 10.016], [2.27, 1.735, 8.203], [4.449, 5.534, 6.006], [8.019, 7.15, 5.013], [8.524, 3.012, 6.238], [0.668, 4.297, 10.135], [5.318, 6.712, 5.265], [0.569, 9.319, 8.453], [6.514, 10.289, 7.503], [2.917, 0.767, 9.382], [1.695, 6.372, 12.229], [5.754, 8.908, 9.595], [8.628, 4.009, 15.734], [0.418, 1.174, 11.303], [6.81, 8.898, 8.321], [7.29, 4.341, 16.609], [5.598, 1.404, 5.64], [8.325, 9.006, 8.932], [6.651, 0.181, 5.905], [6.735, 7.722, 7.211], [9.37, 0.597, 7.657], [4.406, 0.853, 10.055], [8.494, 4.187, 7.35], [1.124, 5.967, 8.129], [9.398, 8.479, 6.704], [2.342, 7.92, 6.982], [1.857, 1.486, 6.616], [9.734, 3.586, 9.971], [1.807, 0.796, 10.536], [1.839, 4.768, 12.372], [6.939, 4.477, 11.227], [7.057, 4.287, 8.051], [6.625, 5.916, 11.95], [2.818, 5.676, 5.912], [5.484, 4.293, 8.395], [8.598, 2.469, 15.142], [4.62, 2.615, 6.138], [8.17, 0.663, 5.468], [8.886, 5.684, 6.934], [5.369, 10.19, 10.723], [0.763, 7.135, 13.291], [0.798, 2.202, 12.483], [1.88, 10.378, 6.384], [3.225, 6.885, 12.486], [9.833, 2.04, 10.442], [1.568, 5.554, 9.638], [4.791, 5.529, 7.601], [1.656, 3.377, 13.178], [6.656, 0.227, 11.426], [1.972, 9.331, 7.617], [1.638, 6.504, 6.662], [8.462, 4.401, 10.595], [0.896, 3.831, 14.483], [4.174, 9.585, 13.426], [9.27, 1.555, 6.334], [6.573, 7.714, 5.591], [1.175, 6.746, 10.722], [0.367, 1.914, 6.057], [4.869, 4.063, 5.406], [6.705, 3.236, 12.157], [4.868, 2.918, 7.74], [9.285, 6.987, 6.052], [3.149, 9.836, 8.609], [4.67, 0.64, 13.601], [9.59, 3.572, 8.378], [6.321, 9.27, 5.119], [4.008, 1.882, 14.488], [9.541, 9.507, 7.96], [3.227, 1.354, 15.8], [3.066, 2.214, 5.818], [3.149, 5.41, 9.757], [0.346, 6.641, 5.66], [3.693, 1.565, 18.226], [8.791, 1.56, 19.587], [10.541, 0.404, 20.058], [3.588, 0.521, 22.212], [5.46, 5.656, 14.751], [8.838, 9.613, 21.733], [6.708, 6.8, 18.143], [7.086, 7.208, 23.747], [6.066, 9.178, 16.295], [7.406, 10.368, 15.391], [8.627, 6.275, 18.282], [3.495, 6.847, 18.501], [10.587, 5.769, 22.223], [3.584, 4.394, 23.697], [8.841, 3.104, 23.32], [7.087, 0.42, 20.125], [5.339, 8.356, 23.317], [3.735, 2.921, 19.867], [1.839, 6.885, 21.931], [5.336, 1.639, 21.926], [5.338, 6.887, 21.929], [3.585, 9.645, 23.68], [7.4, 3.163, 19.65], [8.857, 4.717, 19.614], [3.495, 5.499, 20.065], [6.956, 8.802, 18.18], [2.692, 9.478, 14.035], [10.669, 5.576, 20.09], [10.586, 7.207, 23.746], [3.588, 5.768, 22.223], [1.914, 8.022, 19.11], [1.825, 4.194, 19.603], [3.248, 4.415, 15.921], [10.119, 3.14, 19.473], [7.087, 5.771, 22.22], [1.714, 9.904, 19.584], [10.591, 1.954, 23.74], [10.344, 9.885, 14.626], [8.838, 8.358, 23.318], [1.888, 5.453, 17.971], [8.843, 4.363, 21.74], [1.842, 1.638, 21.921], [1.833, 9.61, 21.733], [5.086, -0.032, 17.691], [7.09, 9.65, 23.689], [6.915, 5.651, 20.021], [5.343, 9.611, 21.734], [10.592, 4.397, 23.698], [5.609, 9.692, 19.508], [3.588, 1.951, 23.747], [7.146, 7.401, 16.06], [1.994, 2.723, 18.154], [5.333, 4.361, 21.741], [5.337, 3.104, 23.322], [8.543, 5.112, 14.5], [7.088, 4.397, 23.691], [5.456, 3.982, 19.588], [5.268, 4.167, 16.188], [9.239, 0.598, 16.127], [5.163, 5.385, 18.021], [8.836, 6.888, 21.929], [10.59, 0.519, 22.214], [7.088, 1.957, 23.743], [1.838, 8.354, 23.318], [7.088, 0.522, 22.215], [3.59, 7.205, 23.749], [10.587, 9.648, 23.688], [8.839, 1.638, 21.927], [0.584, 1.512, 16.062], [3.638, 0.198, 19.97], [1.84, 3.103, 23.319], [1.838, 4.359, 21.738], [10.224, 10.307, 11.781], [4.562, 7.649, 16.888], [4.675, 6.756, 10.767], [10.351, 9.591, 17.144], [4.433, 9.284, 11.789], [8.481, 1.199, 17.77], [2.302, 0.029, 17.804], [5.023, 7.765, 19.444], [10.059, 8.769, 13.088], [3.122, 2.729, 13.442], [1.614, 10.092, 15.916], [3.34, 6.803, 14.964], [5.163, 8.656, 14.339], [9.958, 4.313, 16.671], [7.096, 1.447, 13.39], [5.394, 2.632, 14.86], [7.218, 6.507, 14.183], [1.316, 3.48, 16.378], [5.185, 2.834, 17.788], [1.836, 8.031, 16.22], [10.614, 7.266, 17.605], [8.3, 8.025, 13.318]]}, "run_times": ["melt and quench of 2 cells with the learned potential PET-MAD, 64 runs (166 atoms): 2,901 to 5,282 s each on 4 vCPUs (AMD EPYC, Intel Xeon).", "r²SCAN relaxation, 128 runs (166 atoms): 140 to 1,942 s each on 16 vCPUs (AMD EPYC, Intel Xeon).", "HSE06 single point, 4 runs (166 atoms): 425 to 568 s each on 16 vCPUs (AMD EPYC)."]}